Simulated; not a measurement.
{"formula": "Li3LaI6", "space_group": "C2", "property": "Bader charges", "method": {"name": "r²SCAN+rVV10, with Bader's analysis of the density", "program": "our DFT code", "known_error": "In our tests on over 100 crystals, our DFT code's and VASP's mean charges of an element differed by 0.01 e in the median, and by about 0.3 e at most, in perchlorates, where our DFT code's match a calculation with all the electrons."}, "notes": ["A Bader charge is not an oxidation state: in a salt it's usually smaller, and in an alloy it also counts how the atoms share the space.", "Our own script averages the atoms' charges, and gives any maximum of the density on a bond between two like atoms of a non-metal or metalloid to those atoms.", "The values leave out spin–orbit coupling.", "The remaining notes are on the crystal's structure and ground state.", "The gap of a halide in r²SCAN+rVV10 is typically 25 to 35% too narrow, by our tests.", "With spin–orbit coupling a gap in r²SCAN+rVV10 is usually too narrow, so it needn't be nearer the real one than the gap without."], "values": {"mean_charges_e": {"Li": 0.91, "La": 1.88, "I": -0.77}, "mean_basin_volumes_Å3": {"Li": 4.3, "La": 22.7, "I": 51.1}}, "structure": {"cell": {"a": 7.498, "b": 13.097, "c": 7.444, "beta": 109.73}, "sites": [["Li", "2a", 0, 0, 0], ["Li", "2a", 0, 0.3433, 0], ["Li", "2b", 0, 0.5095, 0.5], ["La", "2a", 0, 0.6691, 0], ["I", "4c", 0.2367, 0.1622, 0.2532], ["I", "4c", 0.2493, 0.4942, 0.2576], ["I", "4c", 0.2408, 0.3433, 0.7541]], "relaxed_in": "r²SCAN+rVV10", "starting_structure": "a calculated one, made by putting other elements into a structure from the Materials Project or the Crystallography Open Database and relaxing it with the learned potential PET-OMat"}, "ground_state": {"method": "r²SCAN+rVV10", "program": "our DFT code", "energy_above_hull_meV_per_atom": 34, "magnetic_order": "none"}, "run_times": {"this_property": ["Our DFT code, r²SCAN+rVV10 single point with Bader charges (10 atoms, 5×5×5 k-mesh): 23 s on 16 vCPUs (Intel Xeon)."]}}